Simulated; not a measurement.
{"formula": "K3Mg2CoF9", "space_group": "P-3m1", "property": "effective masses", "method": {"name": "r²SCAN+U without spin–orbit coupling or phonons, as the bare bands' conductivity masses, averaged over each edge's carriers at 300 K", "program": "The DFT code and BoltzTraP2 26.3.1"}, "notes": ["A carrier's mass is the harmonic mean over directions.", "The distance to the next band is the least at one k-point, among the states within 0.1 eV of the edge.", "A density-of-states mass is that of one band with both spins which would hold as many carriers.", "The moments are held in their order, which a real crystal may have lost at 300 K. Another order, even of nearly the same energy, can halve or double a heavy mass.", "Values are capped at 50 mₑ. A heavier mass is only rough, and the interpolation's noise can make it far too light.", "These masses can depend strongly on the U, and with the same U two codes differed by a quarter in one of our tests. Real carriers in such a crystal may hop as small polarons, which are left out.", "The remaining notes are on the crystal's structure and ground state.", "In our tests on five chlorides and bromides, the gap in r²SCAN with a U was up to 1.5 eV too narrow. We have tested no fluoride, whose gap may be several eV too narrow.", "r²SCAN+U can choose the wrong magnetic order, or give one to a crystal that really has none."], "caution": "Some of these results are doubtful; see the notes after them.", "structure": {"cell": {"a": 5.67, "c": 6.943}, "sites": [["K", "1a", 0, 0, 0], ["K", "2d", "1/3", "2/3", 0.3366], ["Mg", "2d", "1/3", "2/3", 0.8376], ["Co", "1b", 0, 0, 0.5], ["F", "3e", 0.5, 0, 0], ["F", "6i", 0.1695, 0.8305, 0.6699]], "relaxed_in": "r²SCAN+U (U = 2.3 eV on Co)", "starting_structure": "a calculated one from the Alexandria database"}, "values": {"electron_mass_mₑ": "over 50", "electron_masses_by_direction_mₑ": {"in the ab plane": "over 50", "along c": "over 50"}, "electron_density_of_states_mass_mₑ": 14, "effective_density_of_conduction_states_at_300_K_per_cm3": 1.3e+21, "conduction_bottom_at": "Γ", "distance_to_the_next_conduction_band_of_its_spin_eV": 1.14, "distance_to_the_conduction_bottom_of_the_other_spin_eV": 1.56, "hole_mass_mₑ": 26, "hole_masses_by_direction_mₑ": {"in the ab plane": 17, "along c": "over 50"}, "hole_density_of_states_mass_mₑ": 18, "effective_density_of_valence_states_at_300_K_per_cm3": 2e+21, "valence_top_at": "L", "distance_to_the_next_valence_band_of_its_spin_eV": 0.0, "distance_to_the_valence_top_of_the_other_spin_eV": 0.96}, "ground_state": {"method": "r²SCAN+U", "program": "dft", "energy_above_hull_meV_per_atom": 1, "magnetic_order": "ferromagnetic", "kind_of_order_is_decided_in_this_method": false}, "notes_on_the_results": {"notes": ["Electrons, whose edge lies at Γ: 65 mₑ in the ab plane and 320 along c, with a harmonic mean of 88. Their density-of-states mass, that of one band with both spins which would hold as many carriers as all their valleys do, is 14.0 mₑ. At the edge's own wavevector, the next band of its spin lies 1.35 eV higher. Among the states within 0.1 eV of the edge, that vertical distance falls to about 1.14 eV. The other spin's edge lies about 1.56 eV higher.", "Holes, whose edge lies at L: 17.3 mₑ in the ab plane and 1100 along c, with a harmonic mean of 25.8. Their density-of-states mass, that of one band with both spins which would hold as many carriers as all their valleys do, is 18.2 mₑ. At the edge's own wavevector, the next band of its spin lies 0.11 eV lower. Among the states within 0.1 eV of the edge, that vertical distance falls to zero. The other spin's edge lies about 0.96 eV lower.", "The remaining notes are on the crystal's structure and ground state.", "The magnetic order is undecided, since the lowest states are too close to rank with confidence."], "on_the_method": {"known_error": "We have no test on magnets or on bands as narrow as its electrons' and holes', whose masses depend strongly on the functional and the U, and whose real carriers often hop as small polarons."}}, "run_times": {"this_property": ["r²SCAN+U single point with band energies, 4 runs (15 atoms, 288 k-points, spin-polarised): from 8 s (bands at 38 k-points) to 36 s (bands at 320 k-points) on 16 vCPUs, summing to 97 s.", "BoltzTraP2, band interpolation and Boltzmann transport (15 atoms, 3 bands, 92 irreducible k-points): 3 s on 4 vCPUs (AMD EPYC).", "Together these used 26 vCPU-minutes."]}}